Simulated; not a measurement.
{"material": "ZnS, stress-free", "series": ["Wurtzites, in a cell of 48 formula units, stress-free: the host changes"], "method": "Plane-wave PAW DFT in our DFT code, with static nuclei, in a neutral periodic cell of 48 formula units, Zn48S48. Structures were searched with the learned potential PET-MAD, which also proposed the steps, and relaxed on r²SCAN+rVV10's forces at the k-point (¼, ¼, ¼). Values in r²SCAN, PBEsol and LDA are each relaxed again in that functional, on its own lattice, and HSE06's are single points on the r²SCAN+rVV10 structures. Energies, gaps and charges are taken on four k-points that include Γ, after a search for lower electronic states, which also tries spin in the main method, and in the others if the gap is narrow. A gap is between the last filled and the first empty level there, a defect's included. The smooth cutoff is centred at 570 eV, or 510 eV in HSE06. The cell's size and c/a are free, and it keeps its hexagonal shape. The RPA (with screening to 400 eV) is a single point on r²SCAN's orbitals, with the r²SCAN+rVV10 structures folded back to their small cells (8×8×5 k-points for 4 atoms). Coordinations are Hoppe's effective ones, with their weighted bond lengths. Uniform reversal is a climbing elastic band on which the columns of atoms along c are held in step. The atoms are otherwise free. A barrier is its top over the starting state. That top wasn't tested for a second unstable direction, so a lower way may lie beside it. The polarisation is half the charge that a reversal moves along c, by Berry phases. Those phases, and the images' and the reversed state's energies, are at (¼, ¼, ¼). The steepest slope is the field along c at which the band's own path would run downhill throughout. Nothing is relaxed in a field, so it only estimates the intrinsic coercive field. Real films switch by nuclei and moving walls, at lower fields. The free path holds no atoms, and its barrier depends on the cell's size. It was searched with PET-MAD, on which its way between the saddles rests. The other methods have only the saddle that is highest in the main one.", "known_errors": ["The checks against measurements give mean differences, for r²SCAN+rVV10 unless another method is named. Our marks were set beforehand. A value's is in brackets, and changes between compositions or stresses have to be within 50% of their size, with 80% going the right way.", "The polarisation, against the remanent one of AlScN, AlBN, AlYN, AlGdN, GaScN and ZnMgO films: 7% off on 15 values (mark 10%); the changes are 37% off; 6 of 6 go the right way. This met our marks.", "The steepest slope of a uniform reversal's energy against its polarisation, in stress-free cells, against alloy films' coercive fields: 4.0 times as large on 9 values (mark 50%). This missed our marks. In clamped AlScN it's 6 times. Films switch by nuclei and moving walls.", "That slope's relative changes, against those of coercive fields: the changes are 39% off; 12 of 14 go the right way. This met our marks.", "Barriers have no measured values. Other dopants weren't checked, nor the effects of vacancies.", "VASP's r²SCAN+rVV10 differs by 1% on 6 barriers (of 228 meV per formula unit on average).", "In undoped crystals, on 24 barriers (of 409 meV per formula unit on average), the differences from the RPA are 3% for r²SCAN+rVV10, 4% for r²SCAN, 8% for PBEsol, 4% for LDA and 2% for HSE06.", "The free path is searched twice, the second time harder, and the lower sound one is kept. ", "Our DFT code warns that the Berry phases' mesh is coarse, but 2×2×4 k-points changed 7 polarisations by 0.2% at most.", "Another quasi-random arrangement of the dopants changed 12 uniform barriers by 4% on average, and 19 meV per formula unit at most."], "starting_state": {"r²SCAN+rVV10": {"a_A": 3.791, "c_A": 6.226, "c_over_a": 1.642, "mean_u": 0.374, "least_and_most_buckling_of_a_column_A": [0.78, 0.78], "volume_per_cation_site_A3": 38.74, "by_element": {"Zn": {"coordination": 4.0, "bond_A": 2.326, "bader_charge_e": 0.97}, "S": {"coordination": 4.0, "bond_A": 2.326, "bader_charge_e": -0.97}}}, "gap_eV": {"r²SCAN+rVV10": 2.78, "HSE06": 3.5}}, "uniform_reversal": {"by the layered hexagonal structure": {"motion": "Each buckled layer flattens, and buckles the other way.", "barrier_meV_per_formula_unit": {"r²SCAN+rVV10": 349.7, "r²SCAN": 348.9, "PBEsol": 341.2, "LDA": 361.6, "HSE06": 335.1, "RPA@r²SCAN": 323.7}, "polarisation_uC_per_cm2": {"r²SCAN+rVV10": 64.2, "r²SCAN": 63.5, "PBEsol": 64.4, "LDA": 66.1}, "steepest_slope_as_a_field_there_and_back_MV_per_cm": {"r²SCAN+rVV10": [34.1, 33.9], "r²SCAN": [31.1, 31.2], "PBEsol": [38.4, 39.0]}, "reversed_state's_energy_meV_per_formula_unit": {"r²SCAN+rVV10": 0.0, "r²SCAN": 0.0, "PBEsol": 0.0, "LDA": 0.0}, "no_field": "In LDA the band takes another way, or is too irregular for one.", "r²SCAN+rVV10": {"anions'_mean_travel_against_the_cations_A": 1.569, "effective_charge_of_an_anion_over_that_travel_e": -1.98, "images": {"charge_switched_uC_per_cm2": [0.0, 2.7, 8.5, 19.9, 34.0, 48.9, 64.2, 80.3, 95.4, 109.0, 120.0, 125.8, 128.4], "energy_meV_per_formula_unit": [0.0, 17.4, 65.1, 148.2, 246.6, 322.1, 349.8, 319.1, 240.3, 144.2, 63.8, 16.9, 0.0], "largest_force_left_eV_per_A": 0.04}}, "top": {"r²SCAN+rVV10": {"a_A": 3.945, "c_A": 5.774, "c_over_a": 1.464, "mean_u": 0.5, "least_and_most_buckling_of_a_column_A": [0.0, 0.0], "volume_per_cation_site_A3": 38.91, "by_element": {"Zn": {"coordination": 3.3, "bond_A": 2.297, "bader_charge_e": 1.01}, "S": {"coordination": 3.3, "bond_A": 2.297, "bader_charge_e": -1.01}}}, "gap_eV": {"r²SCAN+rVV10": 1.83, "HSE06": 2.54}}}}, "lowest_free_path_found": {"search": "PET-MAD relaxed 10 paths, towards 1 reversed state. The one that was kept, by its r²SCAN+rVV10 top, began as the route by the layered hexagonal structure, taken by single columns. It has 22 high summits in PET-MAD, of which r²SCAN+rVV10 refined 2.", "barrier_meV_per_formula_unit": {"r²SCAN+rVV10": 87.8, "r²SCAN": 80.9, "PBEsol": 80.9, "LDA": 90.1, "HSE06": 73.7}, "r²SCAN+rVV10": {"barrier_eV_per_cell": 4.21, "barrier_over_the_lowest_uniform_one": 0.25, "columns_at_the_top": {"under a fifth of the way": 16, "on their way": 1, "over four fifths of the way": 7}}, "top": {"r²SCAN+rVV10": {"a_A": 3.822, "c_A": 6.275, "c_over_a": 1.642, "mean_u": 0.4532, "least_and_most_buckling_of_a_column_A": [-0.8, 0.81], "volume_per_cation_site_A3": 39.69, "by_element": {"Zn": {"coordination": 3.9, "bond_A": 2.325, "bader_charge_e": 0.98}, "S": {"coordination": 3.9, "bond_A": 2.325, "bader_charge_e": -0.98}}}, "gap_eV": {"r²SCAN+rVV10": 2.79, "HSE06": 3.49}}}, "r²SCAN+rVV10_structure_at_the_top_by_the_layered_hexagonal_structure": {"cell_A": [[11.834, 0.0, 0.0], [0.0, 13.665, 0.0], [0.0, 0.0, 11.548]], "fractional_positions": {"Zn": "0.0001 0.0000 0.9685; 0.1667 0.2500 0.9685; 0.9999 0.1667 0.2185; 0.1666 0.4167 0.2185; 0.0001 0.0000 0.4685; 0.1667 0.2500 0.4685; 0.9999 0.1667 0.7185; 0.1666 0.4167 0.7185; 0.0001 0.5000 0.9685; 0.1667 0.7500 0.9685; 0.9999 0.6667 0.2185; 0.1666 0.9167 0.2185; 0.0001 0.5000 0.4685; 0.1667 0.7500 0.4685; 0.9999 0.6667 0.7185; 0.1666 0.9167 0.7185; 0.3334 0.0000 0.9685; 0.5001 0.2500 0.9685; 0.3333 0.1667 0.2185; 0.4999 0.4167 0.2185; 0.3334 0.0000 0.4685; 0.5001 0.2500 0.4685; 0.3333 0.1667 0.7185; 0.4999 0.4167 0.7185; 0.3334 0.5000 0.9685; 0.5001 0.7500 0.9685; 0.3333 0.6667 0.2185; 0.4999 0.9167 0.2185; 0.3334 0.5000 0.4685; 0.5001 0.7500 0.4685; 0.3333 0.6667 0.7185; 0.4999 0.9167 0.7185; 0.6667 0.0000 0.9685; 0.8334 0.2500 0.9685; 0.6666 0.1667 0.2185; 0.8333 0.4167 0.2185; 0.6667 0.0000 0.4685; 0.8334 0.2500 0.4685; 0.6666 0.1667 0.7185; 0.8333 0.4167 0.7185; 0.6667 0.5000 0.9685; 0.8334 0.7500 0.9685; 0.6666 0.6667 0.2185; 0.8333 0.9167 0.2185; 0.6667 0.5000 0.4685; 0.8334 0.7500 0.4685; 0.6666 0.6667 0.7185; 0.8333 0.9167 0.7185", "S": "0.0000 0.0000 0.2185; 0.1667 0.2500 0.2185; 0.0000 0.1666 0.4685; 0.1667 0.4167 0.4685; 0.0000 0.0000 0.7185; 0.1667 0.2500 0.7185; 0.0000 0.1666 0.9685; 0.1667 0.4167 0.9685; 0.0000 0.5000 0.2185; 0.1667 0.7500 0.2185; 0.0000 0.6666 0.4685; 0.1667 0.9166 0.4685; 0.0000 0.5000 0.7185; 0.1667 0.7500 0.7185; 0.0000 0.6666 0.9685; 0.1667 0.9166 0.9685; 0.3333 0.0000 0.2185; 0.5000 0.2500 0.2185; 0.3333 0.1666 0.4685; 0.5000 0.4167 0.4685; 0.3333 0.0000 0.7185; 0.5000 0.2500 0.7185; 0.3333 0.1666 0.9685; 0.5000 0.4167 0.9685; 0.3333 0.5000 0.2185; 0.5000 0.7500 0.2185; 0.3333 0.6666 0.4685; 0.5000 0.9166 0.4685; 0.3333 0.5000 0.7185; 0.5000 0.7500 0.7185; 0.3333 0.6666 0.9685; 0.5000 0.9166 0.9685; 0.6667 0.0000 0.2185; 0.8333 0.2500 0.2185; 0.6667 0.1666 0.4685; 0.8333 0.4167 0.4685; 0.6667 0.0000 0.7185; 0.8333 0.2500 0.7185; 0.6667 0.1666 0.9685; 0.8333 0.4167 0.9685; 0.6667 0.5000 0.2185; 0.8333 0.7500 0.2185; 0.6667 0.6666 0.4685; 0.8333 0.9166 0.4685; 0.6667 0.5000 0.7185; 0.8333 0.7500 0.7185; 0.6667 0.6666 0.9685; 0.8333 0.9166 0.9685"}}, "run_times": ["one route's r²SCAN+rVV10 relaxations and elastic bands in our DFT code, with starts and steps from PET-MAD (96 atoms): 492 s on 16 vCPUs (AMD EPYC).", "a search for paths with PET-MAD, and its r²SCAN+rVV10 saddles in our DFT code, 2 runs (96 atoms): 1,281 to 5,471 s each on 16 vCPUs (AMD EPYC, AMD EPYC 9755).", "r²SCAN+rVV10 single points in our DFT code, with a search for lower electronic states and Bader charges (96 atoms): 308 s on 16 vCPUs (AMD EPYC).", "the phases, bands and saddle relaxed again in r²SCAN, in our DFT code, with steps from PET-MAD (96 atoms): 559 s on 16 vCPUs (AMD EPYC).", "r²SCAN single points in our DFT code, with a search for lower electronic states (96 atoms): 56 s on 16 vCPUs (AMD EPYC).", "the phases, bands and saddle relaxed again in PBEsol, in our DFT code, with steps from PET-MAD (96 atoms): 225 s on 16 vCPUs (AMD EPYC).", "PBEsol single points in our DFT code, with a search for lower electronic states (96 atoms): 39 s on 16 vCPUs (AMD EPYC).", "the phases, bands and saddle relaxed again in LDA, in our DFT code, with steps from PET-MAD (96 atoms): 317 s on 16 vCPUs (AMD EPYC).", "LDA single points in our DFT code, with a search for lower electronic states (96 atoms): 38 s on 16 vCPUs (AMD EPYC).", "HSE06 single points in our DFT code, with a search for lower electronic states (96 atoms): 45 s on one H200.", "single point with r²SCAN, then the RPA, in our DFT code, 2 runs (4 atoms): 13 to 14 s each on one H100.", "single point with r²SCAN, then the RPA, in our DFT code, 2 runs (2 to 4 atoms): 12 to 14 s each on one H200.", "r²SCAN+rVV10 single points in our DFT code, with a search for lower electronic states and Berry phases (96 atoms): 106 s on 16 vCPUs (AMD EPYC).", "r²SCAN single points in our DFT code, with a search for lower electronic states and Berry phases (96 atoms): 124 s on 16 vCPUs (AMD EPYC).", "PBEsol single points in our DFT code, with a search for lower electronic states and Berry phases (96 atoms): 73 s on 16 vCPUs (AMD EPYC).", "LDA single points in our DFT code, with a search for lower electronic states and Berry phases (96 atoms): 82 s on 16 vCPUs (AMD EPYC)."]}